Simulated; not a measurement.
{"formula": "FrBeCl3", "space_group": "C2/m", "property": "band gap", "method": {"name": "HSE06, without phonons or spin–orbit coupling, but for the values that name the coupling", "program": "dft"}, "notes": ["HSE06's band edges were sought on its k-mesh, at points where the ground state's bands lie at or near their edges, and where its own levels pointed to a narrower gap. So a place that symmetry doesn't fix is usually taken from those bands, and is only rough.", "The change that spin–orbit coupling makes to the gap is from HSE06 made self-consistent with it.", "Coordinates of k are in the reciprocal axes of the conventional cell.", "The remaining notes are on the crystal's structure and ground state.", "Nearly all the compounds of Fr from which the hull is built are copies of like elements' compounds, so a missing competing phase is likelier than usual."], "structure": {"cell": {"a": 11.252, "b": 9.03, "c": 5.643, "beta": 89.04}, "sites": [["Fr", "4i", 0.1767, 0, 0.7074], ["Be", "4g", 0, 0.3466, 0], ["Cl", "4i", 0.3979, 0, 0.1917], ["Cl", "8j", 0.0994, 0.2252, 0.211]], "relaxed_in": "r²SCAN+rVV10", "starting_structure": "a guess, made by putting other elements into another crystal's structure, with its cell estimated from like compounds, by learned potentials and a fit to DFT's volumes"}, "values": {"band_gap_eV": 6.97, "gap_type": "indirect", "valence_top_at": "near k = (0, 0.45, 0.5)", "conduction_bottom_at": "Γ", "least_direct_gap_eV": 7.06, "least_direct_gap_at": "Γ", "band_gap_with_spin_orbit_eV": 6.94, "least_direct_gap_with_spin_orbit_eV": 7.0}, "ground_state": {"method": "r²SCAN+rVV10", "program": "dft", "energy_above_hull_meV_per_atom": 0, "band_gap_eV": 6.24, "band_gap_with_spin_orbit_eV": 6.23, "magnetic_order": "none"}, "notes_on_the_results": {"on_the_method": {"known_error": "In our tests on 19 halides to which it gave over 6 eV, HSE06 was 2 eV narrower than the measured gap on average."}}, "run_times": {"this_property": ["HSE06 single point with band energies, 2 runs (10 atoms): 7 s (18 k-points, bands at 2 k-points) and 16 s (16 k-points, bands at 1 k-point) on 16 vCPUs (Intel Xeon).", "HSE06+SOC single point with band energies (10 atoms, 18 k-points, bands at 2 k-points): 4.5 min on 32 vCPUs (AMD EPYC).", "Together these used 2.5 vCPU-hours."]}}